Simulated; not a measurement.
{"formula": "Zr2PtGa8", "space_group": "P4/mmm", "property": "optical response and colour of a metal", "method": {"name": "r²SCAN", "program": "dft", "known_error": "In our tests on 21 metals, its reflectance near 633 nm missed the measured one by 4 percentage points in the median, but by 19 to 28 in copper, TiN and AuAl₂, and in an earlier test by 38 in VN."}, "notes": ["The spectrum is that of independent particles, without local fields or spin–orbit coupling. The free electrons' damping isn't calculated, but taken as 0.1 eV. The transitions between bands are smeared by 0.1 eV, and their lifetimes, which would smooth peaks and dips, are left out.", "A reflectance is a flat surface's at normal incidence, and the colour is that of its mirror reflection in daylight. They and ε are means over polarisations. The film is free-standing and has that mean ε, and the sunlight is AM1.5G. The sphere is far smaller than the wavelength, and a value for a range is a mean over photon energy.", "The lowest plasmon is taken as the first energy at which ε₁ rises through zero with an ε₂ under 2, or under 5 if that zero is sharp. The strongest peak of energy loss can lie far higher. Over 8 eV ε₁ often grazes zero, so the plasmon can be many eV wide, and another zero could have counted. Its energy hasn't been tested against measurement."], "values": {"unscreened_plasma_energy_of_free_electrons_eV": 4.96, "least_unscreened_plasma_energy_over_polarisations_eV": 3.48, "polarisation_of_plasmon_and_onset": "across c", "lowest_plasmon_eV": 14.9, "interband_onset_eV": null, "reflectance_percent": {"450 nm": 54, "550 nm": 56, "633 nm": 57, "650 nm": 58}, "permittivity_at_633_nm": {"ε1": -3.1, "ε2": 19}, "interband_ε2": {"0.5 eV": 112, "0.75 eV": 63, "1 eV": 42, "1.25 eV": 35, "1.5 eV": 25, "2 eV": 19, "3 eV": 19, "5 eV": 11}, "plasmonic_quality_−ε1/ε2_at_633_nm": 0.16, "colour_CIELAB": {"L*": 80, "a*": 0, "b*": 2, "C*": 2}, "sunlight_absorbed_by_an_opaque_piece_percent": 34, "daylight_through_a_10_nm_film_percent": 22, "width_of_hyperbolic_range_eV": 0.0, "absorption_of_a_small_sphere_in_water_um2_per_um3": {"400 to 700 nm": 14, "700 to 1350 nm": 3.9}, "mean_interband_ε2_from_800_to_2500_nm": 49}, "structure": {"cell": {"a": 4.209, "c": 10.706}, "sites": [["Zr", "2g", 0, 0, 0.3176], ["Pt", "1a", 0, 0, 0], ["Ga", "2e", 0, 0.5, 0.5], ["Ga", "2h", 0.5, 0.5, 0.3107], ["Ga", "4i", 0, 0.5, 0.133]], "relaxed_in": "r²SCAN", "starting_structure": "a calculated one from the Alexandria database"}, "ground_state": {"method": "r²SCAN", "program": "dft", "energy_above_hull_meV_per_atom": 59, "magnetic_order": "none"}, "notes_on_the_results": {"notes": ["The free electrons' plasma energy is 4.96 eV (5.6 across c and 3.5 along c). The plasmon is given for light polarised across c, where the crystal conducts best. With the transitions between bands, the lowest plasmon lies at 14.90 eV, where that polarisation's ε₁ rises through zero and ε₂, with the free electrons' part, is 0.43.", "For light polarised across c, the ε₂ of the transitions between bands is already over 1 at 0.3 eV, the lowest energy that is looked at, so no onset is given. A clear window, in which it stays under 1 just above the plasmon, is looked for only where the plasmon lies under 5 eV.", "At 633 nm, by axis, ε is −5.1 + 16i across c and 0.93 + 26i along c.", "The absorption of a small sphere of it in water has no strong, clear peak between 0.5 and 5 eV, but rises to 50 μm² per μm³ by 5 eV. The sphere's plasmon needs ε₁ near −3.5 and a small ε₂.", "From 1.87 eV to 2.45 eV, ε₁ is negative for one polarisation and positive for another, and that is the widest of several such stretches. But to count as hyperbolic it has to be larger in size than ε₂ in both, and no such range is 0.05 eV wide. Within that stretch it comes nearest at 2.12 eV, where ε is −3.6 + 17i across c and 2.3 + 26i along c."]}, "run_times": {"this_property": ["r²SCAN single point with independent-particle optics (11 atoms, 300 k-points, 75-point k-mesh for the optics, 146 bands, k·p interpolation between the k-points): 81 s on 4 vCPUs (AMD EPYC)."]}}